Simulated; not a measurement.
{"film": "amorphous InGaZnO₄", "defect": "an oxygen vacancy", "method": "Plane-wave PAW DFT in VASP 6.6.1, with the potentials In_d, Ga_d_GW, Zn, O and H, at 450 eV, in a periodic amorphous cell of about 72 metal atoms, made self-consistent at the one k-point (¼, ¼, ¼). Each run begins with a rough one in PBEsol, which in a charged cell gives a BRMIX warning, as it starts from neutral atoms. Every run is a single point at a structure that r²SCAN relaxed in our DFT code, in a cell that a learned potential had quenched. A defect's structure is a minimum from a search about one site. It needn't be the lowest there, nor its charge the stable one. The cell has one defect for about 100 O, and a uniform background cancels any charge. Its O are matched to the perfect film's by the least movement, which also names any vacant site, and a distance from the defect is from the nearest of that site and its H. The O K edge is the absorption of X-rays by one O's 1s electron, in the dipole approximation, as the mean of three polarisations. The cell is made self-consistent, without spin, with a whole 1s electron or half of one taken from that O and from the cell, in the meta-GGA r²SCAN or LAK. With that density held, the empty levels are found at four special k-points. A line's energy is its level, plus the cost in total energy of the whole hole in the same functional, plus one constant for each method, which puts crystalline ZnO's highest peak at 537.6 eV, the median of seven published spectra, which span 1.1 eV. Lines are Gaussians, 1 eV wide at half height, and there are no vibrations or excitations of a second electron. Everything is for 528 to 548 eV. The edge is where the cross-section first reaches 0.25 Mb, the mean energy is weighted by it, and a peak is a maximum that stands out by 3% of the highest. An initial-state shift is the depth of r²SCAN's 1s level with no hole, less the mean in the perfect cell. For that, the levels of the half of the atoms that lie furthest from the defect are aligned with the perfect cell's. The O is the hydroxyl's, or at a vacancy the one within 4 Å whose level the vacancy changes most, up or down. It's compared with the O at the same site of the perfect film. A film's spectrum would be the mean over all its O. The initial-state shifts aren't corrected for the charged defect's periodic images or background. In, Ga and Zn count as bonded to O within 2.65, 2.35 and 2.5 Å, and to H within 2.45, 2.2 and 2.25, and H to O within 1.3.", "film's_making": "The film is modelled by 8 cubic, periodic and stoichiometric cells of 168 atoms, with no surface and no hydrogen of their own. A learned potential cooled each from a melt, at 10 K/ps from 1,900 to 700 K, at no pressure. r²SCAN relaxed the cells to zero pressure, though a cube keeps a shear stress of about 1 GPa, and aged them: it put a vacancy (neutral, and +2) or a proton at each O, or a hydride beside each metal atom, relaxed, undid that and relaxed again, and kept any form that was over 0.04 eV lower with no O–O or metal–metal bond. A wider search can still find lower ones. A sputtered or ALD film isn't made so, and its structure may differ.", "known_errors": "At three sites in r²SCAN with a whole hole, a 3×3×3 mesh in place of the four k-points changed the cross-section by 1% on average, and moved the edge and peaks by at most 0.1 eV, though a faint peak can come or go. No larger cell was tried, and no second code has repeated a spectrum.", "lab_check": "Six measured peaks of crystalline β-Ga₂O₃, In₂O₃ and Mg(OH)₂ were compared with our nearest ones. On the scale that we had fixed beforehand, from the highest peaks of ZnO and MgO, r²SCAN's with a whole hole were 1.0 eV off on average, or 30% of the peaks' spacing, which misses our bar of 15%. That matched different peaks of MgO, so after seeing the spectra we set the scale here on ZnO alone. On it the miss is 0.5 eV (15%) with a whole hole in either functional, which is no fresh test. Half a hole does as well on the oxides, but gives no separate first peak in the hydroxide. The heights weren't checked, and we found no measured spectrum of a film like these or of a defect.", "series": "O K edges: oxygen vacancies in amorphous InGaZnO₄", "cell": {"name": "cell 6, site 132, from a later search", "atoms_with_no_defect": "In24 Ga24 Zn24 O96", "side_Å": 12.75, "film's_density_g/cm³": 5.84}, "charge": "+2", "metals_about_the_vacant_site_in_the_perfect_film": "Ga2Zn", "atoms_within_4_Å_of_the_defect_or_described_below,_by_their_numbers_in_this_cell,_xyz_in_Å": "the vacant site: 0.00 0.00 0.00; Zn 51: -1.43 0.53 1.51; O 112: 0.92 -0.80 2.06; Ga 45: 2.25 -0.29 0.88; O 117: 0.66 -0.05 -2.51; O 123: -0.65 2.22 1.47; O 150: 2.47 1.28 -0.07; O 125: -0.96 -2.27 -1.44; Zn 71: 0.63 -2.76 -0.39; Ga 41: -1.02 -0.87 -2.59; O 75: 2.30 -1.78 -0.27; O 80: -2.38 -1.22 1.43; In 2: 1.45 1.87 -2.00; Zn 63: 2.27 -1.20 -2.18; O 133: -2.33 0.36 -2.42; O 77: -3.30 1.17 0.72; O 111: -0.13 3.13 -1.79; O 72: -0.56 -3.44 1.07; In 13: -2.56 -2.83 -0.01; O 99: -1.17 0.59 3.69; In 17: -0.66 3.87 0.09; Ga 27: 0.57 -0.23 3.92", "O": "atom 112", "is": "the most changed O within 4 Å", "neighbours_(and_how_many_O_each_metal_has)": "Ga at 1.85 Å (4 O), Ga at 1.98 Å (5 O), In at 2.25 Å (5 O)", "from_the_defect_Å": 2.39, "in_the_perfect_film": "Ga at 1.86 Å (5 O), Ga at 1.89 Å (5 O), In at 2.16 Å (5 O)", "moved_from_there_Å": 0.33, "initial-state_shift_in_r²SCAN_eV": 0.2, "of_which_the_change_from_the_perfect_film_eV": 0.49, "absorption_in_the_perfect_film": {"cross-section_in_Mb_at_every_0.5_eV_from_528_eV": {"r²SCAN, whole hole": "0.00 0.00 0.00 0.00 0.00 0.01 0.03 0.09 0.24 0.50 0.84 0.96 0.91 0.86 0.75 0.64 0.59 0.56 0.55 0.59 0.59 0.61 0.67 0.62 0.61 0.71 0.76 0.69 0.63 0.61 0.55 0.49 0.45 0.39 0.31 0.28 0.30 0.31 0.35 0.40 0.45", "r²SCAN, half a hole": "0.00 0.00 0.00 0.00 0.01 0.03 0.07 0.14 0.25 0.46 0.72 0.88 0.94 0.98 0.87 0.73 0.68 0.64 0.65 0.66 0.67 0.75 0.72 0.65 0.70 0.82 0.85 0.81 0.81 0.78 0.73 0.70 0.61 0.46 0.37 0.37 0.36 0.37 0.40 0.44 0.52", "LAK, whole hole": "0.00 0.00 0.00 0.00 0.00 0.01 0.03 0.10 0.26 0.53 0.85 0.94 0.87 0.81 0.72 0.62 0.58 0.54 0.52 0.56 0.55 0.58 0.66 0.60 0.58 0.68 0.74 0.67 0.61 0.59 0.55 0.49 0.45 0.39 0.30 0.28 0.30 0.31 0.35 0.39 0.43"}, "peaks_in_eV_(and_Mb)": {"r²SCAN, whole hole": "533.4 (0.97), 539.0 (0.67), 540.9 (0.76)", "r²SCAN, half a hole": "534.4 (0.98), 538.6 (0.76), 540.8 (0.85)", "LAK, whole hole": "533.4 (0.94), 539.0 (0.66), 540.9 (0.74)"}, "edge_eV": {"r²SCAN, whole hole": 532.03, "r²SCAN, half a hole": 532.0, "LAK, whole hole": 531.98}, "mean_energy_eV": {"r²SCAN, whole hole": 538.92, "r²SCAN, half a hole": 539.19, "LAK, whole hole": 538.92}}, "absorption_with_the_defect": {"cross-section_in_Mb_at_every_0.5_eV_from_528_eV": {"r²SCAN, whole hole": "0.00 0.00 0.00 0.00 0.00 0.01 0.03 0.10 0.28 0.59 0.95 1.12 1.01 0.87 0.76 0.65 0.58 0.58 0.67 0.75 0.79 0.78 0.77 0.73 0.67 0.60 0.49 0.41 0.40 0.43 0.43 0.38 0.30 0.26 0.24 0.22 0.23 0.26 0.29 0.34 0.39", "r²SCAN, half a hole": "0.00 0.00 0.00 0.00 0.01 0.02 0.06 0.15 0.30 0.54 0.85 1.03 1.02 0.99 0.93 0.76 0.66 0.70 0.76 0.83 0.91 0.96 0.96 0.92 0.88 0.77 0.65 0.56 0.55 0.58 0.55 0.45 0.37 0.32 0.27 0.27 0.29 0.30 0.34 0.38 0.40", "LAK, whole hole": "0.00 0.00 0.00 0.00 0.00 0.01 0.03 0.11 0.32 0.65 0.97 1.08 0.94 0.81 0.71 0.64 0.58 0.58 0.66 0.73 0.75 0.72 0.73 0.71 0.65 0.58 0.47 0.40 0.39 0.41 0.43 0.38 0.31 0.25 0.23 0.21 0.23 0.26 0.28 0.33 0.38"}, "peaks_in_eV_(and_Mb)": {"r²SCAN, whole hole": "533.5 (1.12), 538.0 (0.79), 542.8 (0.44)", "r²SCAN, half a hole": "533.6 (1.04), 538.7 (0.97), 542.6 (0.59)", "LAK, whole hole": "533.4 (1.08), 537.8 (0.76), 542.9 (0.43)"}, "edge_eV": {"r²SCAN, whole hole": 531.95, "r²SCAN, half a hole": 531.86, "LAK, whole hole": 531.87}, "mean_energy_eV": {"r²SCAN, whole hole": 538.26, "r²SCAN, half a hole": 538.53, "LAK, whole hole": 538.25}}, "change_from_the_perfect_film_eV": {"edge": {"r²SCAN, whole hole": -0.08, "r²SCAN, half a hole": -0.14, "LAK, whole hole": -0.11}, "mean energy": {"r²SCAN, whole hole": -0.66, "r²SCAN, half a hole": -0.66, "LAK, whole hole": -0.67}}, "run_times": ["r²SCAN ground state, with core levels and field gradients, in VASP, 2 runs (167 to 168 atoms): 497 to 556 s each on 16 vCPUs (Intel Xeon).", "r²SCAN single point with a core hole, and its absorption at that density, in VASP, 2 runs (167 to 168 atoms): 2,115 to 2,449 s each on 16 vCPUs (AMD EPYC).", "r²SCAN single point with half a core hole, and its absorption at that density, in VASP, 2 runs (167 to 168 atoms): 1,610 to 2,595 s each on 16 vCPUs (AMD EPYC, Intel Xeon).", "LAK single point with a core hole, and its absorption at that density, in VASP, 2 runs (167 to 168 atoms): 2,320 to 2,543 s each on 16 vCPUs (AMD EPYC).", "LAK ground state, with core levels and field gradients, in VASP, 2 runs (167 to 168 atoms): 847 to 1,003 s each on 16 vCPUs (AMD EPYC, Intel Xeon)."]}